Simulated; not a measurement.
{"formula": "NdPtSn", "space_group": "P-62m", "property": "orbital make-up of the electronic states", "method": {"name": "r²SCAN, with Löwdin's projections of the states", "program": "our DFT code", "known_error": "In our tests on 61 crystals, our DFT code and VASP agreed within 0.05 eV on a centre and 1 point on a share nine times in ten, but another choice of orbitals often changes a share by 10 to 60% of itself, and typically moves a centre by 0.1 eV, or by 0.3 for an early metal's d and 0.7 for a metal's p."}, "notes": ["Our DFT code projects the states on free atoms' orbitals, made orthogonal by Löwdin's method, and our own script averages over energy, so counts and shares are approximate.", "A shell's centre is the mean energy of the middle 80% of its filled states, over all its element's atoms, and its marks are the means around their 10% and 90% points. Its count includes its share of the bonds, so a formally empty shell has one too.", "Energies are from the Fermi level, and states are counted down to −12 eV, or −17 for Nd 5d, Sn 5s and Sn 5p. A shell may have gaps between its marks, so its centre is a mean and needn't be a level. Weight in a distant band can pull a mark far out, and the centre too.", "Densities of states are of both spins, and are converged to about 5%, except beside narrow peaks and in dips. Those at the Fermi level are averaged over about 0.1 eV, so beside a steep edge they take in its tail.", "The rest of the states lies in shells that aren't named, such as most elements' outer s, or in no orbital, as between the atoms. Most metals' empty p shells aren't projected on, so their neighbours' counts and shares take in part of that weight.", "The d shell of Nd is wide enough to take in part of the neighbours' states, so its weight in the filled states and at the Fermi level can be too high.", "These states are calculated without spin–orbit coupling, which would split Pt 5d and Sn 5p.", "The remaining notes are on the crystal's structure and ground state.", "Nd is calculated as trivalent, with its 4f electrons held in the core, so their moment and levels are left out. Its PAW file is pslibrary's, regenerated with an added f projector that was set by agreement with VASP.", "The ground state's values with spin–orbit coupling are our DFT code's without it, plus the changes that VASP finds in r²SCAN, since our DFT code can't add it with our PAW files that hold 4f electrons in the core."], "structure": {"cell": {"a": 7.605, "c": 4.13}, "sites": [["Nd", "3f", 0.4098, 0, 0], ["Pt", "1a", 0, 0, 0], ["Pt", "2d", "1/3", "2/3", 0.5], ["Sn", "3g", 0.7472, 0, 0.5]], "relaxed_in": "r²SCAN", "starting_structure": "a calculated one from the Materials Project"}, "values": {"filled_shells": {"Nd 5d": {"electrons_per_atom": 2.2, "centre_eV": -2.85, "lower_mark_eV": -6.4, "upper_mark_eV": -0.6}, "Pt 5d": {"electrons_per_atom": 9.0, "centre_eV": -3.67, "lower_mark_eV": -4.8, "upper_mark_eV": -2.4}, "Sn 5s": {"electrons_per_atom": 1.4, "centre_eV": -7.96, "lower_mark_eV": -9.8, "upper_mark_eV": -3.1}, "Sn 5p": {"electrons_per_atom": 2.8, "centre_eV": -3.14, "lower_mark_eV": -5.9, "upper_mark_eV": -0.8}}, "states_at_the_fermi_level_per_eV_per_atom": 0.29, "mean_states_per_eV_per_atom_in_ranges_from_the_fermi_level": {"−1.5 to 0 eV": 0.46, "−0.3 to 0 eV": 0.28, "0 to 0.3 eV": 0.28, "0 to 1.5 eV": 0.54}, "shares_at_the_fermi_level_percent": {"Nd 5d": 44, "Sn 5p": 18, "Pt 5d": 16, "Sn 5s": 3, "the rest": 19}, "states_at_the_fermi_level_per_eV_per_atom_of_its_element": {"Nd 5d": 0.38, "Pt 5d": 0.14, "Sn 5s": 0.029, "Sn 5p": 0.16}}, "ground_state": {"method": "r²SCAN", "program": "our DFT code", "energy_above_hull_meV_per_atom": 0, "magnetic_order_without_4f_moments": "none"}, "notes_on_the_results": {"notes": ["Within 1.5 eV of the Fermi level the density of states, per eV and atom and averaged over about 0.1 eV, is highest (0.90) at −0.85 eV. It stays above half of that from −1.13 to −0.68 eV. Within 1.5 eV of the Fermi level it is lowest (0.28) at −0.25 eV."]}, "run_times": {"this_property": ["Our DFT code, r²SCAN single point with density of states (9 atoms, 324 k-points, 1,600-point k-mesh for the density of states): 30 s on 16 vCPUs (AMD EPYC)."]}}